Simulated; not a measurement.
{"material": "amorphous Si₆₅Sr₂₀B₁₅ oxynitride with 47% N", "nominal_atomic_percent": {"B": 6.26, "N": 27.39, "O": 30.89, "Si": 27.12, "Sr": 8.34}, "how_its_cells_were_made": "The learned potential PET-MAD-S 1.6 cooled 6 melts of about 100 atoms (starting temperature 3600 to 4300 K) at 100 to 120 K/ps, with its pressure corrected to DFT's, to 45% of their starting temperature, and then to 300 K in a few ps. VASP, in r²SCAN+rVV10 without spin, then relaxed each glass's atoms and volume at 0 K. Springs kept the hot anions from pairing. So fast a quench leaves more disorder than a real glass has, and the composition may really crystallise or unmix.", "caution": "Some of these results are doubtful; see the notes after them.", "cells": 6, "density": {"method": "The volume that VASP's r²SCAN+rVV10 gave after the learned potential's quench.", "known_error": "It was 4% from the measured density (root mean square) in 45 oxide glasses and dense films.", "g_per_cm3": 3.0}, "thermal_conductivity": {"method": "Calculated by the harmonic theory of Allen and Feldman, in r²SCAN+rVV10 without spin, by our plane-wave PAW DFT code. That relaxed each cell's atoms again at its volume, to 0.003 eV/Å, and found its force constants by perturbation theory, at 500 eV and Γ. They were interpolated to 4×4×4 wavevectors, with the long-ranged forces of the Born charges. A mode's diffusivity sums its couplings to the others by the heat flux, and we gave that sum's delta function a Gaussian's standard deviation of 1.5 to 1.6 meV, which is four spacings of the lower half of the modes. The modes have Bose–Einstein statistics, and the structure is frozen at every temperature. Anharmonicity, the long free paths of sound waves, any electrons' heat and a film's interfaces are left out.", "known_error": "It usually reads low, and it failed its check on films. For about 55 bulk oxide glasses at room temperature, it gave a median 0.8 of the measured value, and 0.65 to 1.1 for eight in ten. About a quarter of those were measured as diffusivities, which we multiplied by our own heat capacities. For 19 oxide and nitride films the median was 0.8 too, but that range was 0.5 to 1.6, and it predicted the changes between one laboratory's films no better than assuming none. In–Zn and In–Ga–Zn oxides read 0.45 to 0.75, and no oxide of Hf or Zr could be checked. Other temperatures are nearly unchecked, and the cold values can be much lower still, as Si₃N₄'s was at 100 K.", "numerical_tests": "In tests on three to fourteen oxide cells each, other k-points, a higher cutoff or HSE06 moved the value at 300 K by under 2%. Twice the atoms moved Al₂O₃'s by 2%, and SiO₂'s by −1 ± 8%. VASP's force constants, with our own sum, agreed within 3% in two cells.", "at_300_k_w_per_m_k": 0.762, "its_standard_error_over_the_cells": 0.03, "by_cell_at_300_k_w_per_m_k": {"1": 0.693, "2": 0.676, "3": 0.821, "4": 0.766, "5": 0.773, "6": 0.842}, "thermal_diffusivity_at_300_k_mm2_per_s": 0.411, "by_temperature_w_per_m_k": {"100 K": 0.354, "150 K": 0.506, "200 K": 0.617, "250 K": 0.699, "300 K": 0.762, "400 K": 0.847, "500 K": 0.9, "600 K": 0.934}}, "minimum_thermal_conductivity": {"method": "Cahill and Pohl's formula, for comparison, with the speeds of sound from Voigt's averages of VASP's r²SCAN+rVV10 elastic constants. For those a learned potential proposed how the ions follow a strain.", "known_error": "For about 75 oxides and nitrides, the value at 300 K was a median 1.0 times the measured one, and 0.7 to 1.6 for eight in ten. Such cells' Young's moduli average about a fifth under the measured ones, so the speeds are probably a tenth low.", "longitudinal_and_transverse_speeds_km_per_s": [6.31, 3.52], "at_300_k_w_per_m_k": 1.1, "at_high_temperature_w_per_m_k": 1.3}, "thermodynamics": {"method": "Our harmonic sums over the same r²SCAN+rVV10 modes of our DFT code, at constant volume.", "known_error": "They weren't checked against measurements. They leave out anharmonicity, expansion, the glass transition and the configurational entropy.", "heat_capacity_j_per_g_k": {"100 K": 0.225, "150 K": 0.347, "200 K": 0.452, "250 K": 0.541, "300 K": 0.616, "400 K": 0.73, "500 K": 0.807, "600 K": 0.859}, "vibrational_entropy_at_300_k_j_per_k_and_mole_of_atoms": 14.6, "zero_point_energy_mev_per_atom": 102.0}, "vibrations": {"method": "Our sums over the same harmonic r²SCAN+rVV10 modes and Allen–Feldman diffusivities of our DFT code, with the cells pooled. A participation ratio is 1 where all atoms share a mode's energy equally.", "known_error": "They weren't checked against measurements. In four cells of various glasses, VASP's wavenumbers agreed within about 5 cm⁻¹ (root mean square). So small a cell describes the lowest band poorly, and overstates a localised mode's participation ratio.", "columns": ["per cent of the modes", "their mean diffusivity in mm²/s", "per cent of the conductivity at 300 K", "their mean participation ratio at Γ", "per cent of the infrared intensity at Γ, by the Born charges of every cell"], "by_wavenumber_per_cm": {"0 to 100": [6.7, 0.605, 16.2, 0.13, 0.6], "100 to 200": [12.5, 0.524, 25.3, 0.31, 1.7], "200 to 300": [11.4, 0.48, 19.6, 0.44, 1.8], "300 to 400": [11.4, 0.426, 15.6, 0.44, 2.9], "400 to 500": [10.4, 0.352, 10.3, 0.41, 6.7], "500 to 600": [7.5, 0.257, 4.5, 0.31, 4.0], "600 to 700": [6.7, 0.235, 3.0, 0.27, 4.4], "700 to 800": [7.3, 0.188, 2.1, 0.25, 9.7], "800 to 900": [6.6, 0.154, 1.2, 0.19, 14.6], "900 to 1000": [5.9, 0.169, 0.9, 0.16, 16.3], "1000 to 1100": [5.6, 0.198, 0.7, 0.14, 14.6], "1100 to 1200": [3.8, 0.179, 0.4, 0.11, 7.6], "1200 to 1300": [2.0, 0.096, 0.1, 0.05, 5.0], "1300 to 1400": [0.7, 0.066, 0.0, 0.04, 2.4], "1400 to 1500": [0.6, 0.087, 0.0, 0.03, 2.7], "1500 to 1600": [0.3, 0.035, 0.0, 0.03, 1.1], "1800 to 1900": [0.4, 0.064, 0.0, 0.02, 3.4], "1900 to 2000": [0.1, 0.009, 0.0, 0.02, 0.5]}}, "dielectric_response": {"method": "Perturbation theory in r²SCAN+rVV10 by our DFT code, on a shifted 2×2×2 mesh, with the ions' part from the harmonic modes at Γ. One soft mode can dominate that part in a cell, so these are medians over every cell.", "known_error": "These weren't themselves checked against measurements. In 356 oxide cells both constants were a median 2% above those of a method in VASP, whose static constant erred by about 25% against measured oxides. That one was 1.6 to 1.8 times too high for five of nine films with much La or Zr, and only 0.4 to 0.6 of the four highest measured constants, those of Nb₂O₅, SrTa₂O₆, LaLuO₃ and a bismuth borate.", "electronic_dielectric_constant": 3.05, "static_dielectric_constant": 7.95, "mean_born_charges_e": {"B": 1.88, "N": -2.18, "O": -1.87, "Si": 3.14, "Sr": 2.47}}, "notes_on_the_results": {"caution": ["In these cells, as last relaxed in r²SCAN+rVV10 by our DFT code, boron has only two neighbours within 2 Å at 9 of 38 sites. The learned potential's fast quench often leaves such atoms, which a real glass needn't have. In r²SCAN+rVV10, cells with them typically have a harmonic mode at 1,800 to 2,100 cm⁻¹, which cells without them lack."]}, "run_times": ["r²SCAN+rVV10 relaxation, perturbation theory with a field and Allen–Feldman sums in our DFT code, 6 runs (96 to 103 atoms): 302 to 684 s each on 16 vCPUs (AMD EPYC)."]}